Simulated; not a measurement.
{"formula": "I", "space_group": "Cmce", "property": "relaxed structure and ground state", "method": {"name": "AM05", "program": "VASP 6.6.1", "in_general": "The crystal is relaxed with density functional theory in VASP, a plane-wave PAW code, using AM05, a GGA functional, with spin. DFT starts from a learned potential's guess (PET-MAD or PET-OMat) where that lies near the starting structure, and from the starting structure too where the guess goes far. A few collinear magnetic orders are tried wherever a moment survives, and the relaxation keeps the starting symmetry unless such an order lowers it. All this is at 0 K, for perfectly ordered crystals, without zero-point energy, spin–orbit coupling, a Hubbard U or long-range dispersion forces. VASP gives the energies, forces and stresses, and our own optimiser moves the atoms and the cell, with the stress corrected for the finite cutoff.", "caveats": ["Spin–orbit coupling, which is left out, may narrow this gap. In our tests on 207 iodides, pooled over methods from PBE and r²SCAN to hybrids and G₀W₀, it took 0.2 eV off the gap in the median, and up to 0.5."]}, "caution": "Some of these results are doubtful; see the notes after them.", "structure": {"cell": {"a": 17.07, "b": 4.486, "c": 9.757}, "sites": [["I", "8f", 0, 0.1616, 0.1223]], "relaxed_in": "AM05", "starting_structure": "a measured one from the Crystallography Open Database", "before_relaxation": {"space_group": "Cmce", "cell": {"a": 7.255, "b": 4.795, "c": 9.78}, "sites": [["I", "8f", 0, 0.15, 0.117]]}}, "values": {"volume_Å3_per_atom": 93.39, "density_g_per_cm3": 2.26, "formation_energy_eV_per_atom": 0.0, "band_gap_eV": 1.05, "least_direct_gap_eV": 1.13, "magnetic_order": "none"}, "measured": ["The calculation began from the structure of COD 1010091 (Harris et al., Journal of the American Chemical Society, 1928, doi:10.1021/ja01393a009)."], "notes_on_the_results": {"notes": ["Relaxed I: space group Cmce, 4 atoms in the primitive cell, 93.39 Å³ per atom, 2.26 g/cm³", "Neighbours: I has 1 I at 2.79 Å.", "The strongest bonds, judged by their lengths, form separate I₂ groups, and the shortest contact between those is I–I at 3.35 Å.", "DFT ends in this structure from a learned potential's guess, which lay near the starting structure.", "Formation energy: 0.000 eV per atom, from solid I₂ (space group Cmce).", "Magnetism: no moments survive from a start with parallel spins.", "Band gap (AM05): 1.05 eV, indirect, from the zone-boundary point k = (0.5, 0.5, 0.5) to a point near k = (0.33, 0.11, 0). The least direct gap is 1.13 eV, at a point near k = (0.13, 0.09, 0). Spin–orbit coupling, which is left out, may narrow this gap. In our tests on 207 iodides, pooled over methods from PBE and r²SCAN to hybrids and G₀W₀, it took 0.2 eV off the gap in the median, and up to 0.5. Here k is in the reciprocal axes of the conventional cell."], "on_the_method": {"caveats": ["Its layers, chains or molecules are all but unbound in this functional, so its volume probably depends on where the relaxation stopped."]}}, "run_times": {"this_calculation": ["VASP, AM05 single point (4 atoms, 32 k-points, spin-polarised, light settings): 12 s on 16 vCPUs (AMD EPYC).", "The learned potential PET-OMat, finite-difference Hessian to precondition DFT's relaxation, 3 runs (4 atoms): 10 to 11 s each on 4 vCPUs (AMD EPYC), summing to 31 s.", "VASP, AM05 relaxation, 3 runs (4 atoms): from 2.0 min (16 k-points, 5 steps) to 12 min (32 k-points, 25 steps) on 16 vCPUs, summing to 21 min.", "VASP, AM05 single point with band energies (4 atoms, 45 k-points, bands at 122 k-points, cell with vacuum): 2.5 min on 16 vCPUs (Intel Xeon).", "Together these used 6.3 vCPU-hours."]}}